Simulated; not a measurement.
{"formula": "Ti4W2Si3C3", "space_group": "C2/c", "property": "electric field gradients and quadrupole couplings", "method": {"name": "r²SCAN", "program": "dft", "known_error": "In our tests on 74 crystals, 83 quadrupole couplings of various elements lay typically 10% from the measured ones, and within 25% four times in five, though small ones can be far off."}, "notes": ["The gradients are for atoms at rest. Vzz is the tensor's principal value of largest size. A coupling is the size of eQVzz/h, for the isotope's tabulated quadrupole moment Q (Stone, IAEA, INDC(NDS)-0833, 2021). A site's number counts its element's sites in the structure's order.", "Spin–orbit coupling is left out, which can move the gradients at and beside W. In our tests it moved some heavy elements' by next to nothing, and Bi's in Bi₂Se₃ by over half.", "We haven't compared a gradient at W with measurement, so the known error doesn't cover it."], "caution": "Some of these results are doubtful; see the notes after them.", "values": {"sites": {"Ti1": {"Vzz_1e21_V_per_m2": -0.88, "asymmetry": 0.44, "Vzz_axis": "at 88° to its shortest bond (to C)", "isotope": "49Ti", "quadrupole_coupling_size_MHz": 5.26, "highest_NQR_line_MHz": 1.1}, "Ti2": {"Vzz_1e21_V_per_m2": -0.77, "asymmetry": 0.84, "Vzz_axis": "at 87° to its shortest bond (to C)", "isotope": "49Ti", "quadrupole_coupling_size_MHz": 4.58, "highest_NQR_line_MHz": 0.907}, "W": {"Vzz_1e21_V_per_m2": -5.66, "asymmetry": 0.33}, "Si1": {"Vzz_1e21_V_per_m2": -6.9, "asymmetry": 0.17}, "Si2": {"Vzz_1e21_V_per_m2": -7.08, "asymmetry": 0.17}, "C1": {"Vzz_1e21_V_per_m2": -0.79, "asymmetry": 0.27}, "C2": {"Vzz_1e21_V_per_m2": -0.28, "asymmetry": 0.95}}}, "structure": {"cell": {"a": 9.118, "b": 5.273, "c": 13.077, "beta": 103.5}, "sites": [["Ti", "8f", 0.115, 0.0808, 0.0967], ["Ti", "8f", 0.2167, 0.0854, 0.4034], ["W", "8f", 0.0566, 0.4142, 0.9122], ["Si", "4e", 0, 0.8835, 0.25], ["Si", "8f", 0.1502, 0.435, 0.2504], ["C", "4c", 0.25, 0.25, 0], ["C", "8f", 0.0851, 0.2448, 0.4999]], "relaxed_in": "r²SCAN", "starting_structure": "a calculated one from the Open Quantum Materials Database"}, "ground_state": {"method": "r²SCAN", "program": "dft", "energy_above_hull_meV_per_atom": 81, "magnetic_order": "none"}, "notes_on_the_results": {"notes": ["At W, Si1, Si2, C1 and C2, a coarser mesh of k-points may change the gradient by up to a quarter, or by 0.04 × 10²¹ V/m² where it is small.", "Where the asymmetry is near 1, Vzz's sign and axis say little."]}, "run_times": {"this_property": ["r²SCAN single point with electric field gradients, 2 runs (24 atoms): 32 s (297 k-points) and 67 s (676 k-points) on 16 vCPUs (Intel Xeon)."]}}